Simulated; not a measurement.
{"formula": "BaCuFeF7", "space_group": "Cc", "property": "electronic permittivity and Born charges", "method": {"name": "HSE06 perturbation theory, with the ions held, on the structure from r²SCAN+U (U = 2.5 eV on Fe), in its magnetic order", "program": "dft", "known_error": "In our tests of HSE06 on 15 magnetic insulators, beside four in which it gave no value or didn't finish, the electronic permittivity was typically 6% from the measured one, and no crystal's mean error was much over 10%, except in two compounds of Eu, whose values were 20 and 51% too high."}, "notes": ["The indices and the reflectance, at normal incidence, hold well below the gap and above the vibrations, and the polarisability is by Clausius and Mossotti's relation. A single permittivity is a mean over directions, and the single index and the reflectance follow from the mean electronic permittivity. The principal indices are listed lowest first, and the birefringence is their spread.", "Tensors have x along a and y in the plane of a and b, and a Born tensor is that of the atom at its site's listed position, with a row for each direction of the field. An element's sites are numbered in the structure's order.", "The structure's stability wasn't tested in HSE06.", "The remaining notes are on the crystal's structure and ground state.", "A real form can lie above another if it is made at high pressure or temperature. DFT can also misrank two forms, as r²SCAN puts rutile above anatase, and hcp Co above bcc.", "r²SCAN+U can choose the wrong magnetic order, or give one to a crystal that really has none."], "caution": "Some of these results are doubtful; see the notes after them.", "structure": {"cell": {"a": 10.723, "b": 10.044, "c": 5.602, "beta": 119.07}, "sites": [["Ba", "4a", 0, 0.1831, 0], ["Cu", "4a", 0.1891, 0.4039, 0.6271], ["Fe", "4a", 0.3137, 0.1106, 0.8532], ["F", "4a", 0.0093, 0.3182, 0.5206], ["F", "4a", 0.1269, 0.4239, 0.2353], ["F", "4a", 0.1301, 0.046, 0.7508], ["F", "4a", 0.2638, 0.2764, 0.971], ["F", "4a", 0.266, 0.1976, 0.5172], ["F", "4a", 0.3718, 0.4586, 0.7259], ["F", "4a", 0.3728, 0.0463, 0.2291]], "relaxed_in": "r²SCAN+U (U = 2.5 eV on Fe)", "starting_structure": "a calculated one from the Open Quantum Materials Database"}, "values": {"electronic_permittivity": 2.51, "refractive_index": 1.58, "principal_refractive_indices": [1.572, 1.58, 1.598], "birefringence": 0.027, "reflectance_below_the_gap": 0.051, "electronic_polarisability_Å3_per_formula_unit": 10.5, "electronic_permittivity_tensor": [[2.55, 0, 0], [0, 2.5, 0], [0, 0, 2.47]], "born_charges_e": [{"site": "Ba", "mean": 2.73, "tensor": [[2.73, -0.04, -0.01], [-0.04, 2.85, -0.02], [0.02, 0.06, 2.62]]}, {"site": "Cu", "mean": 2.24, "tensor": [[2.36, 0.08, 0.09], [-0.01, 2.2, -0.14], [0.08, 0.09, 2.15]]}, {"site": "Fe", "mean": 3.43, "tensor": [[3.5, 0.1, -0.13], [-0.03, 3.4, -0.17], [-0.13, 0.1, 3.39]]}, {"site": "F1", "mean": -1.19, "tensor": [[-1.78, 0.02, -0.37], [0.04, -0.83, 0.08], [-0.35, 0.07, -0.97]]}, {"site": "F2", "mean": -1.23, "tensor": [[-0.91, -0.27, 0.18], [-0.25, -1.37, 0.02], [0.17, 0.16, -1.41]]}, {"site": "F3", "mean": -1.18, "tensor": [[-1.59, -0.25, -0.12], [-0.24, -1.09, -0.22], [-0.13, -0.24, -0.86]]}, {"site": "F4", "mean": -1.23, "tensor": [[-0.97, 0.26, 0.01], [0.26, -1.51, 0.08], [0.05, -0.03, -1.19]]}, {"site": "F5", "mean": -1.18, "tensor": [[-0.99, -0.09, 0.13], [-0.06, -1.13, 0.32], [0.1, 0.32, -1.42]]}, {"site": "F6", "mean": -1.15, "tensor": [[-1.44, -0.11, -0.1], [-0.13, -1.13, -0.24], [-0.11, -0.26, -0.87]]}, {"site": "F7", "mean": -1.24, "tensor": [[-0.91, -0.41, 0.32], [-0.4, -1.37, 0.48], [0.31, 0.46, -1.44]]}]}, "ground_state": {"method": "r²SCAN+U", "program": "dft", "energy_above_hull_meV_per_atom": 11, "magnetic_order": "antiferromagnetic"}, "notes_on_the_results": {"notes": ["Where the gap without exact exchange is narrow or closed, as it is here, HSE06's electronic permittivity can be far off.", "The remaining notes are on the crystal's structure and ground state.", "The crystal lies 11 meV per atom above another structure of this formula, one from the Materials Project in space group C2.", "The crystal has moments on Cu, which has no U, and in our tests on such compounds the gap in r²SCAN+U was typically a third of HSE06's."]}, "run_times": {"this_property": ["HSE06 single point (40 atoms, 16 k-points, spin-polarised): 2.2 min on 16 vCPUs (AMD EPYC).", "HSE06 DFPT permittivity and Born charges with their ground state (40 atoms, 16 k-points, further k-points of its own for the field's response, spin-polarised): 11 min on 32 vCPUs (AMD EPYC).", "Together these used 6.5 vCPU-hours."]}}